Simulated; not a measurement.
{"series": "Binding of NO₃⁻, to give Pt(II) with n × nitrate, at a net charge of +2 − n", "what_changes": "the number of ligands, n", "about": "These values are gathered from the members' own records, and the series may have further members that aren't given here. A pair of members is compared in the methods that have both. The methods disagree on it if two put it in opposite orders, each by more than any stated margin, and it's otherwise too close to tell if one is within that margin. Signs are counted likewise. A percentage is null where the mean size is within the margin. Agreement between methods doesn't show that they're right.", "quantities": [{"quantity": "log₁₀ K of binding, with 12 outer waters", "methods_and_checks": ["Single points in def2-TZVPD and SMD water, with any CCSD(T) in a local approximation (DLPNO) and near its basis limit, on B3LYP-D4's structures and vibrations of the lowest forms that a learned potential proposed, at 25 °C. Any CCSD(T) has ωB97M-V's outer waters. All methods share their arrangements, which scatter by about 6 kJ/mol a solute, so small differences between members may be chance. Against 553 binding constants that were measured, or follow from measured constants, ωB97M-V's values with 12 outer waters were 2.5 powers of ten off on average (50% of their mean size), with a mean error of +1.8. The other methods' average misses were: PBE0-D3(BJ) 3.3, r²SCAN-D4 2.9, CCSD(T) 2.5 (on 131). Between like-charged cases that differ only in the ion or the ligand, the 2741 changes were off by 67% of their measured mean size, and 92% of the 1754 of a power of ten or more had the right sign. Within one oxidation state, the 2708 changes were off by 67% of their measured mean size, and 92% of the 1736 of a power of ten or more had the right sign. The check of ωB97M-V, whose marks were 2 powers of ten, 50% and 85%, was missed."], "members": [{"member": "n = 1", "note": "[Pt(H₂O)₄]²⁺ + NO₃⁻ ⇌ [Pt(NO₃)(H₂O)₃]⁺ + H₂O.", "ωB97M-V": 0.0, "PBE0-D3(BJ)": 0.7, "r²SCAN-D4": 1.6, "CCSD(T)": 1.8}, {"member": "n = 2", "note": "[Pt(NO₃)(H₂O)₃]⁺ + NO₃⁻ ⇌ [Pt(NO₃)₂(H₂O)₂] + H₂O.", "ωB97M-V": -2.4, "PBE0-D3(BJ)": -2.1, "r²SCAN-D4": -2.0, "CCSD(T)": -1.4}], "agreement": {"margin": 0.5, "all methods": {"on_each_member's_sign": {"agree": 1, "disagree": 0, "too_close_to_tell": 1}, "on_each_pair's_order": {"agree": 1, "disagree": 0}}, "PBE0-D3(BJ) against ωB97M-V": {"on_each_member's_sign": {"agree": 1, "disagree": 0, "too_close_to_tell": 1}, "on_each_pair's_order": {"agree": 1, "disagree": 0}, "mean_difference": 0.5, "mean_absolute_difference_as_percent_of_the_mean_size": 41.7, "mean_absolute_difference_in_changes_between_members_as_percent_of_their_mean_size": 16.7}, "r²SCAN-D4 against ωB97M-V": {"on_each_member's_sign": {"agree": 1, "disagree": 0, "too_close_to_tell": 1}, "on_each_pair's_order": {"agree": 1, "disagree": 0}, "mean_difference": 1.0, "mean_absolute_difference_as_percent_of_the_mean_size": 83.3, "mean_absolute_difference_in_changes_between_members_as_percent_of_their_mean_size": 50.0}, "CCSD(T) against ωB97M-V": {"on_each_member's_sign": {"agree": 1, "disagree": 0, "too_close_to_tell": 1}, "on_each_pair's_order": {"agree": 1, "disagree": 0}, "mean_difference": 1.4, "mean_absolute_difference_as_percent_of_the_mean_size": 116.7, "mean_absolute_difference_in_changes_between_members_as_percent_of_their_mean_size": 33.3}}}, {"quantity": "log₁₀ K of binding, with no outer waters", "methods_and_checks": ["Single points in def2-TZVPD and SMD water, with any CCSD(T) in a local approximation (DLPNO) and near its basis limit, on B3LYP-D4's structures and vibrations of the lowest forms that a learned potential proposed, at 25 °C. Each species' form was chosen by ωB97M-V, allowing for outer waters, and so needn't be its lowest without them, or in another method. Against 553 binding constants that were measured, or follow from measured constants, ωB97M-V's values with no outer waters were 9.3 powers of ten off on average (185% of their mean size), with a mean error of +9.3. The other methods' average misses were: PBE0-D3(BJ) 10.0, r²SCAN-D4 10.1, LC-ωPBE-D3(BJ) 10.4, CCSD(T) 9.1 (on 188). Between like-charged cases that differ only in the ion or the ligand, the 2741 changes were off by 121% of their measured mean size, and 93% of the 1754 of a power of ten or more had the right sign. Within one oxidation state, the 2708 changes were off by 120% of their measured mean size, and 93% of the 1736 of a power of ten or more had the right sign. The check of ωB97M-V, whose marks were 2 powers of ten, 50% and 85%, was missed."], "members": [{"member": "n = 1", "note": "[Pt(H₂O)₄]²⁺ + NO₃⁻ ⇌ [Pt(NO₃)(H₂O)₃]⁺ + H₂O.", "ωB97M-V": 4.4, "PBE0-D3(BJ)": 5.2, "r²SCAN-D4": 7.1, "LC-ωPBE-D3(BJ)": 4.0, "CCSD(T)": 6.1}, {"member": "n = 2", "note": "[Pt(NO₃)(H₂O)₃]⁺ + NO₃⁻ ⇌ [Pt(NO₃)₂(H₂O)₂] + H₂O.", "ωB97M-V": 2.7, "PBE0-D3(BJ)": 3.4, "r²SCAN-D4": 5.2, "LC-ωPBE-D3(BJ)": 2.3, "CCSD(T)": 3.8}], "agreement": {"margin": 0.5, "all methods": {"on_each_member's_sign": {"agree": 2, "disagree": 0}, "on_each_pair's_order": {"agree": 1, "disagree": 0}}, "PBE0-D3(BJ) against ωB97M-V": {"on_each_member's_sign": {"agree": 2, "disagree": 0}, "on_each_pair's_order": {"agree": 1, "disagree": 0}, "mean_difference": 0.75, "mean_absolute_difference_as_percent_of_the_mean_size": 21.1, "mean_absolute_difference_in_changes_between_members_as_percent_of_their_mean_size": 5.9}, "r²SCAN-D4 against ωB97M-V": {"on_each_member's_sign": {"agree": 2, "disagree": 0}, "on_each_pair's_order": {"agree": 1, "disagree": 0}, "mean_difference": 2.6, "mean_absolute_difference_as_percent_of_the_mean_size": 73.2, "mean_absolute_difference_in_changes_between_members_as_percent_of_their_mean_size": 11.8}, "LC-ωPBE-D3(BJ) against ωB97M-V": {"on_each_member's_sign": {"agree": 2, "disagree": 0}, "on_each_pair's_order": {"agree": 1, "disagree": 0}, "mean_difference": -0.4, "mean_absolute_difference_as_percent_of_the_mean_size": 11.3, "mean_absolute_difference_in_changes_between_members_as_percent_of_their_mean_size": 0.0}, "CCSD(T) against ωB97M-V": {"on_each_member's_sign": {"agree": 2, "disagree": 0}, "on_each_pair's_order": {"agree": 1, "disagree": 0}, "mean_difference": 1.4, "mean_absolute_difference_as_percent_of_the_mean_size": 39.4, "mean_absolute_difference_in_changes_between_members_as_percent_of_their_mean_size": 35.3}}}, {"quantity": "the product's shortest bond from the centre to that ligand, in Å", "methods_and_checks": ["B3LYP-D4 in C-PCM water, with no outer waters. Each species' form was chosen by ωB97M-V, allowing for outer waters, and so needn't be its lowest without them, or in another method."], "members": [{"member": "n = 1", "note": "In [Pt(NO₃)(H₂O)₃]⁺.", "B3LYP-D4": 2.017}, {"member": "n = 2", "note": "In [Pt(NO₃)₂(H₂O)₂].", "B3LYP-D4": 2.028}]}]}